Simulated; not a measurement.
{"formula": "CrAs", "space_group": "P6_3/mmc", "property": "surface energy and work function", "of": {"face": "(1 0 -1 0)", "termination": "As, with 2 Cr at 1.09 Å beneath it as cut"}, "method": {"name": "r²SCAN on a slab", "program": "dft", "known_error": "In our r²SCAN tests on four faces of Fe and Ni, work functions were 0.25 to 1.0 eV too low, and Fe's mean surface energy matched measurement; other magnets' are untested."}, "notes": ["The slab was started in the crystal's magnetic order, and no other was tried at the face.", "The surface stress is rough: in our test on one face of a metal, it went from 0.8 to 1.9 N/m with the mesh and the thickness.", "The moments are sizes, for each element's outermost atoms, however deep those lie. Each is within a sphere whose radius is about 0.4 of its atom's shortest bond, so a change in that bond at the face changes the value by that alone.", "The cut breaks 19.5 Cr–As (2.56 Å) bonds per nm², for the two new faces together.", "The slab is bare and stoichiometric. A learned potential (PET-OMat) chose its cut and starting positions, from which r²SCAN relaxed it, with its middle held. A reconstruction may have been missed, and no other thickness was tried.", "The remaining notes are on the crystal's structure and ground state.", "r²SCAN can give a metal moments that are too large, or that the real one lacks, and can choose the wrong order.", "r²SCAN's large moments on Cr made several metals' volumes over 5% too large in our tests."], "caution": "The crystal's structure or ground state is in some doubt; see the notes after the results.", "structure": {"cell": {"a": 3.759, "c": 5.46}, "sites": [["Cr", "2a", 0, 0, 0], ["As", "2c", "1/3", "2/3", 0.25]], "relaxed_in": "r²SCAN", "starting_structure": "a measured one from the Crystallography Open Database", "slab": {"atoms": 16, "thickness_A": 13.0, "surface_cell": {"a": 3.76, "b": 5.46, "gamma": 90.0}}}, "values": {"surface_energy_J_per_m2": 1.39, "work_function_eV": 5.29, "tensile_surface_stress_averaged_over_directions_N_per_m": 0.3, "outer_atoms_move_out_from_slab_middle_A": {"As": -0.08}, "moment_within_spheres_of_topmost_atoms_μB": {"Cr": 2.96}, "their_moment_within_spheres_in_the_crystal_μB": {"Cr": 2.83}}, "ground_state": {"method": "r²SCAN", "program": "dft", "energy_above_hull_meV_per_atom": 0, "magnetic_order": "antiferromagnetic"}, "notes_on_the_results": {"notes": ["The remaining notes are on the crystal's structure and ground state.", "Its volume ends 7% larger than in the measured structure from which it began, which is beyond the usual error.", "The crystal's relaxation began in space group Pnma with 8 atoms in the primitive cell, and ended within 0.03 Å of the higher symmetry of space group P6_3/mmc."]}, "run_times": {"this_property": ["The learned potential PET-OMat, first guess at the structure, which DFT may not use (8 atoms): 6 s on 4 vCPUs (AMD EPYC).", "The learned potential PET-OMat, screening and relaxations of candidate slabs, 4 runs (at most 96 atoms): from 28 s (1 face) to 2.5 min (13 faces) on 16 vCPUs, summing to 5.0 min.", "r²SCAN relaxation in a fixed cell, 5 runs (spin-polarised, cell with vacuum): from 36 s (16 atoms, 70 k-points, 4 steps) to 2.9 min (32 atoms, 30 k-points, 5 steps) on 16 vCPUs (AMD EPYC), summing to 7.6 min.", "r²SCAN single point, 8 runs (spin-polarised): from 27 s (8 atoms, 1,500 k-points) to 3.6 min (32 atoms, 72 k-points, cell with vacuum) on 16 vCPUs (AMD EPYC), summing to 10 min.", "Together these used 6.2 vCPU-hours.", "These runs were for 5 cuts of its faces together."]}}